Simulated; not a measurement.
{"material": "amorphous Al₂O₃", "defect": "Gd in place of Al", "method": "These results are calculated by density functional theory, in the hybrid HSE06 unless a key names another functional. The film is modelled by 6 periodic cells, with no surface, which were chosen from 8 for a low energy and a wide gap. First the learned potential PET-MAD-S 1.6 quenched them from the melt at about 60 K/ps, with springs to keep hot anions from pairing. r²SCAN then aged each by keeping whichever of over 100 local disturbances lowered it, and r²SCAN+rVV10 relaxed it to zero stress. Plain r²SCAN then relaxed its atoms once more. Each site is a random Al atom of a cell. The film only relaxes about the defect, and isn't melted or annealed with it, so an impurity that was there during growth may be bonded otherwise. Our plane-wave PAW DFT code relaxed each charge at fixed volume and spin, first in r²SCAN (500 eV) from distorted starts and from the neighbouring charges' structures, and then in HSE06 (450 eV) from the best of those, at the k-point (¼, ¼, ¼), with Γ too for the band edges. Spin–orbit coupling and zero-point motion are left out. Charged cells have Kumagai and Oba's correction, and vertical levels that of Gake et al., both in our own code, with the film's dielectric constants from perturbation theory in r²SCAN, at Γ in one to three of its cells.", "known_error": "In our tests, mostly on vacancies, H and main-group guests in oxides and nitrides, a site's thermodynamic level in HSE06 moved by 0.05 eV in VASP at the same structures (root mean square), by 0.2 in a cell four times as large, and by 0.2 with 60% more starts, which moved a mean of six sites by 0.1. Most hardly moved, and a few by 1 eV or more. Those starts moved HSE06's vertical levels by 0.4 eV, and formation energies in both HSE06 and r²SCAN by 0.2, apart from two sites in Si₃N₄. Where we compared them, HSE06's gaps of such cells lay from about 1.5 eV under measured ones (SiO₂ and AlN) to about 1 over (Nb₂O₅), so whether a level near an edge is in a real film's gap isn't settled.", "check_against_measurements": "In HSE06, eleven vertical levels in amorphous oxides were 0.9 eV from measured absorption, photoemission and detrapping energies (root mean square), which misses our bar of 0.6, though an absorption also has the attraction that these leave out. The error in a change was 1.2 eV, against 2.1 for predicting none. HSE06's thermodynamic levels in two silicate glasses failed against redox potentials in melts: under 80% of pairs were in order, and changes were worse than predicting none. A melt compensates each charge and these cells don't, and the errors follow the defect's charge, by about 1 eV for each unit.", "warnings": ["Where a relaxed state has an unpaired hole on the film's anions, its spin was only tried parallel to the 4f shell's."], "definitions": "A level is the Fermi level at which two relaxed charges are equal in energy, whatever barrier lies between them. A vertical level keeps the atoms of its first charge, and has no attraction between electron and hole. Each method's edges are its own highest filled and lowest empty levels of the same cell with nothing added. They can be tail states, and they and the film's own traps can lie on the miscoordinated atoms that a fast quench leaves. U is the level at which a charge gains an electron less that at which it loses one. It is given only at sites where every carrier is on or beside the defect, and the spin on the Gd changes in both steps with no bond between anions made or broken, so its mean needn't be the difference of the mean levels. A carrier counts as spread if under about half of it lies in a sphere of 15 atoms' volume. So small a cell can't hold a shallow, hydrogen-like state. A state with no unpaired electron is spin-restricted. Each method has its own state of each charge, which is the lowest that it found, except that one with a spread carrier has to be 0.7 eV lower to count, and one with a carrier trapped elsewhere 0.5 eV. Charges that weren't tried can be lower, as the film itself can trap further carriers. A bond is any contact within 0.45 Å of the covalent radii's sum that no third atom bridges at over 80°. Formation energies have the Fermi level at the method's own valence edge, and exchange atoms with hcp Gd and fcc Al. They leave out what the glass itself gained, where undoing the defect shows a gain. If the Gd held all the change, its formal valence would be the charge plus 3.", "charges_tried": ["+1", "0", "−1"], "sites": 6, "levels": [{"charges": "+1/0", "above_valence_edge_in_hse06_ev": {"mean": 0.9, "standard_deviation": 0.31, "sites": 6}, "below_conduction_edge_in_hse06_ev": {"mean": 4.56, "standard_deviation": 0.35, "sites": 6}, "above_valence_edge_by_site_in_hse06_ev": [0.92, 1.34, 0.62, 0.48, 1.02, 1.03], "above_valence_edge_where_all_carriers_are_on_or_beside_the_defect_in_hse06_ev": {"mean": 0.77, "standard_deviation": 0.21, "sites": 2}, "above_valence_edge_in_r2scan_ev": {"mean": 0.15, "standard_deviation": 0.34, "sites": 6}, "notes_on_hse06": ["At 4 of the 6 sites a carrier lies mainly on the film's atoms beyond the defect's first neighbours at charge +1, in a trap that the film has anyway or that the defect made.", "At 2 of the 6 sites the spin changes on the atoms beside the Gd, and hardly on the Gd itself."]}, {"charges": "0/−1", "above_valence_edge_in_hse06_ev": {"mean": 5.47, "standard_deviation": 0.33, "sites": 6}, "below_conduction_edge_in_hse06_ev": {"mean": -0.01, "standard_deviation": 0.24, "sites": 6}, "above_valence_edge_by_site_in_hse06_ev": [5.97, 5.2, 5.73, 5.48, 5.28, 5.14], "above_valence_edge_where_all_carriers_are_on_or_beside_the_defect_in_hse06_ev": {"mean": 5.73, "sites": 1}, "above_valence_edge_in_r2scan_ev": {"mean": 4.54, "standard_deviation": 0.37, "sites": 6}, "notes_on_hse06": ["At 5 of the 6 sites a carrier lies mainly on the film's atoms beyond the defect's first neighbours at charge −1, in a trap that the film has anyway or that the defect made.", "At 3 of the 6 sites it lies above the conduction edge, so charge −1 is at best metastable."]}], "vertical_levels": [{"from_charge": "+1", "to_charge": "0", "above_valence_edge_in_hse06_ev": {"mean": 2.69, "standard_deviation": 0.26, "sites": 2}, "below_conduction_edge_in_hse06_ev": {"mean": 2.9, "standard_deviation": 0.16, "sites": 2}, "above_valence_edge_by_site_in_hse06_ev": [2.88, null, 2.51, null, null, null], "notes_on_hse06": ["At 4 of the 6 sites there is no value, as a carrier lay away from the defect, the orbital nearest the gap wasn't the defect's, the changed state wasn't found on it, or a calculation failed. The mean leaves such sites out."]}, {"from_charge": "−1", "to_charge": "0", "above_valence_edge_in_hse06_ev": {"mean": 3.03, "sites": 1}, "below_conduction_edge_in_hse06_ev": {"mean": 2.49, "sites": 1}, "above_valence_edge_by_site_in_hse06_ev": [null, null, 3.03, null, null, null], "notes_on_hse06": ["At 5 of the 6 sites there is no value, as a carrier lay away from the defect, the orbital nearest the gap wasn't the defect's, the changed state wasn't found on it, or a calculation failed. The mean leaves such sites out."]}], "states_in_hse06": [{"charge": "+1", "sites_by_where_its_carriers_lie": {"some trapped elsewhere in the film": 4, "on or beside the defect": 2}, "sites_where_it_is_the_lowest_of_the_charges_tried_somewhere_in_the_gap": 6, "sites_by_unpaired_electrons": {"8": 6}, "sites_by_element_with_most_spin": {"Gd": 6}, "the_guests_spin_and_bonds_are_of": "the 2 of these sites with no carrier elsewhere", "spin_on_the_added_Gd_where_the_state_has_unpaired_electrons": {"mean": 6.97, "standard_deviation": 0.01, "sites": 2}, "bonds_of_the_added_Gd": {"O": {"mean_number": 7.5, "mean_length_angstrom": 2.43}}, "formation_energy_in_r2scan_ev": {"mean": -0.08, "standard_deviation": 0.45, "sites": 6}}, {"charge": "0", "sites_by_where_its_carriers_lie": {"on or beside the defect": 6}, "sites_where_it_is_the_lowest_of_the_charges_tried_somewhere_in_the_gap": 6, "sites_by_unpaired_electrons": {"7": 6}, "sites_by_element_with_most_spin": {"Gd": 6}, "spin_on_the_added_Gd_where_the_state_has_unpaired_electrons": {"mean": 6.97, "standard_deviation": 0.0, "sites": 6}, "bonds_of_the_added_Gd": {"O": {"mean_number": 6.8, "mean_length_angstrom": 2.39}}, "formation_energy_in_r2scan_ev": {"mean": 0.07, "standard_deviation": 0.39, "sites": 6}}, {"charge": "−1", "sites_by_where_its_carriers_lie": {"some trapped elsewhere in the film": 5, "on or beside the defect": 1}, "sites_where_it_is_the_lowest_of_the_charges_tried_somewhere_in_the_gap": 3, "sites_by_unpaired_electrons": {"8": 6}, "sites_by_element_with_most_spin": {"Gd": 6}, "the_guests_spin_and_bonds_are_of": "the 1 of these sites with no carrier elsewhere", "spin_on_the_added_Gd_where_the_state_has_unpaired_electrons": {"mean": 7.25, "sites": 1}, "bonds_of_the_added_Gd": {"O": {"mean_number": 7.0, "mean_length_angstrom": 2.51}, "Al": {"mean_number": 1.0, "mean_length_angstrom": 2.78}}, "formation_energy_in_r2scan_ev": {"mean": 4.61, "standard_deviation": 0.34, "sites": 6}}], "film": {"cells": 6, "atoms_in_a_cell": {"Al": 44, "O": 66}, "atoms_of_all_its_cells_by_number_of_bonds_in_r2scan": {"Al": {"4": 123, "5": 122, "6": 19}, "O": {"2": 13, "3": 342, "4": 41}}, "density_in_r2scan_rvv10_g_per_cm3": 3.18, "static_dielectric_constant_in_r2scan": 7.95, "electronic_dielectric_constant_in_r2scan": 2.79, "gap_in_hse06_ev": 5.46, "gap_in_r2scan_ev": 4.36, "cells_found_to_trap_one_hole_stably_with_nothing_added_in_hse06": "6 of 6", "level_of_that_hole_above_valence_edge_in_hse06_ev": {"mean": 0.62, "standard_deviation": 0.25, "sites": 6}, "cells_found_to_trap_one_electron_stably_with_nothing_added_in_hse06": "0 of 6"}, "run_times": ["a batch of r²SCAN relaxations in our DFT code, 80 runs (110 atoms): 11 to 721 s each on 16 vCPUs (AMD EPYC).", "a batch of r²SCAN single points in our DFT code, 6 runs (110 atoms): 9 to 12 s each on 16 vCPUs (AMD EPYC).", "a batch of HSE06 relaxations in our DFT code, 30 runs (110 atoms): 47 to 1,286 s each on 16 vCPUs (AMD EPYC).", "a batch of HSE06 single points in our DFT code, 8 runs (110 atoms): 19 to 396 s each on 16 vCPUs (AMD EPYC)."]}